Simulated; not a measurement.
{"conductor": "ScAl (CsCl type)", "space_group": "Pm-3m (221)", "shape": "a free-standing (110) film", "atoms_in_the_bare_cut's_repeat": "Al3Sc3", "nominal_thickness_nm_at_r²SCAN's_lattice": 0.72, "series": ["The (110) films of ScAl (CsCl type)", "Conductors' bare films of about 0.7 nm in thickness"], "about": "The ballistic conductance counts the channels that are open along the current, with the atoms at rest. It's the most that this perfect periodic structure could pass, with ideal contacts, and isn't a resistivity: a real line conducts far less once it's longer than a mean free path, and roughness can scatter its surface's states most.", "method": "Plane-wave PAW DFT in VASP, in r²SCAN, PBEsol and RPBE, at 450 eV, with the datasets Al and Sc_sv, about 15 Å of vacuum and no dipole correction. The structure is r²SCAN's, and in PBEsol and RPBE it's scaled evenly to that method's own bulk volume, without being relaxed again. The self-consistent run, which gives the work function, has a Gaussian smearing of 0.06 eV, and k-points that span 60 Å or more. In its fixed potential we took the bands and their slopes at 1655 k-points in r²SCAN, on a mesh that is 4 times as fine near the Fermi level. Our own script then continued each level linearly across its cell of that mesh, found the chemical potential at 300 K, and averaged the number of open channels over the electrons' energies. The bulk's values are calculated likewise, along the same direction. The nominal thickness is that of a layer that holds the conductor's atoms at the bulk's mean volume for an atom. The excess energy is at 0 K, over as much of the bulk crystal as its atoms make. 1 fΩ m² is 10⁻¹⁵ Ω m², and one quantum is 77.5 µS.", "structure_found_by": "It's a flat cut through the crystal. It keeps r²SCAN's bulk lattice along its plane, in the shortest repeat. PBEsol relaxed all its atoms, both as cut and from a shaken start with no symmetry. The shaken one ended no lower, to within 4 meV, so r²SCAN then relaxed the other. Longer repeats and other packings weren't searched, so it needn't be the lowest form, and a real film might reconstruct or break up. r²SCAN's relaxation has 0.1 eV of smearing, and k-points that span 40 Å or more. With those it also tried a start with parallel moments and one with mixed signs. No moment of 0.1 μB stayed that lowers the cell by 3 meV, so the final runs start with no spin.", "tests": "Our sums gave free electrons' exact conductance within 1% in one, two and three dimensions, but they can miscount at a node or a small gap, usually upwards, unless the mesh there is very fine. Several metals' bulk conductances are within about 1% of those that a second code, our DFT code, gave by another method, and CoSi's and CuAl2's within 3%. A finer mesh moved most tested bulks' by at most about 1%. In seven films, of Cu, Ru, Mo, NiAl, MoP, CoSi and NbAs, a cutoff of 600 eV, 5 Å more vacuum, denser k-points or a finer mesh for the bands moved r²SCAN's conductance by at most 1.1%, its excess energy by 0.4% and its work function by 0.03 eV (0.7%). ", "lab_check": "The conductance hasn't been checked against measurements. The work functions missed our check, on 24 clean faces of ten elements, in films of 1.5 nm or more, against Derry, Kern and Worth's recommended values (as arXiv:1902.07811 quotes them). On average r²SCAN's were 0.28 eV (5.9%) off, PBEsol's 0.20 eV (4.2%) and RPBE's 0.41 eV (8.7%), mostly too low, where our mark was 5%. Their changes between faces were 38 to 43% off, against a mark of 35%, though about 89% had the right sign.", "results": {"r²SCAN": {"ballistic_conductance_along": {"[001]": {"in_quanta_of_2e2_over_h_per_nm_of_width": 6.28, "per_area_of_the_cross_section_per_fOhm_m2": 0.68, "the_bulk's_per_fOhm_m2": 0.379, "over_the_bulk's": 1.79, "quanta_with_the_chemical_potential_shifted_by_eV": {"-0.2": 6.08, "-0.1": 6.18, "+0.1": 5.61, "+0.2": 4.29}, "conductivity_over_the_bulk's_if_all_states_had_one_lifetime": 1.43}, "[1-10]": {"in_quanta_of_2e2_over_h_per_nm_of_width": 5.76, "per_area_of_the_cross_section_per_fOhm_m2": 0.624, "the_bulk's_per_fOhm_m2": 0.387, "over_the_bulk's": 1.61, "quanta_with_the_chemical_potential_shifted_by_eV": {"-0.2": 5.95, "-0.1": 5.99, "+0.1": 5.12, "+0.2": 5.06}, "conductivity_over_the_bulk's_if_all_states_had_one_lifetime": 1.11}}, "density_of_states_at_the_chemical_potential_per_eV_and_atom_of_the_conductor": 0.931, "the_bulk's_density_of_states": 0.358, "work_function_eV": 4.0, "excess_energy_eV_per_atom": 0.484, "excess_energy_per_nominal_surface_J_m2": 1.45}, "PBEsol": {"lengths_scaled_by": 0.992, "ballistic_conductance_along": {"[001]": {"in_quanta_of_2e2_over_h_per_nm_of_width": 6.43, "per_area_of_the_cross_section_per_fOhm_m2": 0.702, "the_bulk's_per_fOhm_m2": 0.372, "over_the_bulk's": 1.89, "quanta_with_the_chemical_potential_shifted_by_eV": {"-0.2": 6.15, "-0.1": 6.47, "+0.1": 5.21, "+0.2": 4.7}, "conductivity_over_the_bulk's_if_all_states_had_one_lifetime": 1.4}, "[1-10]": {"in_quanta_of_2e2_over_h_per_nm_of_width": 5.36, "per_area_of_the_cross_section_per_fOhm_m2": 0.585, "the_bulk's_per_fOhm_m2": 0.381, "over_the_bulk's": 1.53, "quanta_with_the_chemical_potential_shifted_by_eV": {"-0.2": 5.72, "-0.1": 5.87, "+0.1": 5.11, "+0.2": 5.51}, "conductivity_over_the_bulk's_if_all_states_had_one_lifetime": 1.03}}, "density_of_states_at_the_chemical_potential_per_eV_and_atom_of_the_conductor": 1.14, "the_bulk's_density_of_states": 0.38, "work_function_eV": 4.0, "excess_energy_eV_per_atom": 0.504, "excess_energy_per_nominal_surface_J_m2": 1.53}, "RPBE": {"lengths_scaled_by": 1.011, "ballistic_conductance_along": {"[001]": {"in_quanta_of_2e2_over_h_per_nm_of_width": 6.33, "per_area_of_the_cross_section_per_fOhm_m2": 0.678, "the_bulk's_per_fOhm_m2": 0.379, "over_the_bulk's": 1.79, "quanta_with_the_chemical_potential_shifted_by_eV": {"-0.2": 6.04, "-0.1": 6.24, "+0.1": 5.39, "+0.2": 4.15}, "conductivity_over_the_bulk's_if_all_states_had_one_lifetime": 1.35}, "[1-10]": {"in_quanta_of_2e2_over_h_per_nm_of_width": 5.66, "per_area_of_the_cross_section_per_fOhm_m2": 0.606, "the_bulk's_per_fOhm_m2": 0.388, "over_the_bulk's": 1.56, "quanta_with_the_chemical_potential_shifted_by_eV": {"-0.2": 5.59, "-0.1": 5.83, "+0.1": 5.12, "+0.2": 5.16}, "conductivity_over_the_bulk's_if_all_states_had_one_lifetime": 1.04}}, "density_of_states_at_the_chemical_potential_per_eV_and_atom_of_the_conductor": 1.1, "the_bulk's_density_of_states": 0.407, "work_function_eV": 3.81, "excess_energy_eV_per_atom": 0.419, "excess_energy_per_nominal_surface_J_m2": 1.22}}, "agreement_on_the_conductance_per_area": {"[001]": {"range_across_methods_as_percent_of_their_mean": 3, "it_is": "above the bulk's in every method"}, "[1-10]": {"range_across_methods_as_percent_of_their_mean": 6, "it_is": "above the bulk's in every method"}}, "inside_the_film": {"about": "In r²SCAN. The shares of the conductance along [001] weigh each state by its projections on the atoms' spheres, which favour d orbitals.", "layers": 3, "spacings_of_the_top_layers_in_the_bulk_and_here_A": [[2.385, 2.44], [2.385, 2.44]], "percent_of_the_conductance_by_layer_from_the_top": [["AlSc", 33.8], ["AlSc", 32.4], ["AlSc", 33.8]]}, "structure_in_r²SCAN": {"repeat_A": [[3.3735, 0.0, 0.0], [0.0, 4.7708, 0.0]], "currents'_directions": {"[001]": [1.0, 0.0, 0.0], "[1-10]": [0.0, 1.0, 0.0]}, "atoms_A": [["Al", 3.373, 2.385, 7.489], ["Sc", 1.687, 0.0, 7.431], ["Al", 3.373, 0.0, 9.9], ["Sc", 1.687, 2.385, 9.9], ["Al", 3.373, 2.385, 12.311], ["Sc", 1.687, 0.0, 12.369]]}, "run_times": ["r²SCAN relaxation of a bulk crystal, in VASP, 2 runs (2 atoms): 13 to 19 s each on 16 vCPUs (AMD EPYC, Intel Xeon).", "r²SCAN bands of a bulk crystal, in VASP (2 atoms): 175 s on 16 vCPUs (Intel Xeon).", "PBEsol relaxation of a bulk crystal, in VASP, 2 runs (2 atoms): 6 to 12 s each on 16 vCPUs (AMD EPYC, Intel Xeon).", "PBEsol bands of a bulk crystal, in VASP (2 atoms): 83 s on 16 vCPUs (AMD EPYC).", "RPBE relaxation of a bulk crystal, in VASP, 2 runs (2 atoms): 6 to 14 s each on 16 vCPUs (AMD EPYC, Intel Xeon).", "RPBE bands of a bulk crystal, in VASP (2 atoms): 83 s on 16 vCPUs (Intel Xeon).", "PBEsol relaxation of a film, in VASP, 2 runs (6 atoms): 76 to 205 s each on 16 vCPUs (AMD EPYC).", "r²SCAN relaxation of a film, in VASP (6 atoms): 227 s on 16 vCPUs (AMD EPYC).", "r²SCAN single point of a film, in VASP, 2 runs (6 atoms): 424 to 595 s each on 16 vCPUs (AMD EPYC, Intel Xeon).", "r²SCAN bands of a film, in VASP (6 atoms): 3,246 s on 16 vCPUs (AMD EPYC).", "r²SCAN single point of a bulk crystal, in VASP (2 atoms): 79 s on 16 vCPUs (Intel Xeon).", "PBEsol bands of a film, in VASP (6 atoms): 1,292 s on 16 vCPUs (AMD EPYC).", "PBEsol single point of a bulk crystal, in VASP (2 atoms): 34 s on 16 vCPUs (AMD EPYC).", "RPBE bands of a film, in VASP (6 atoms): 1,114 s on 16 vCPUs (AMD EPYC).", "RPBE single point of a bulk crystal, in VASP (2 atoms): 24 s on 16 vCPUs (AMD EPYC)."]}